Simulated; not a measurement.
{"material": "amorphous Si₅₀Li₃₂Al₁₈ oxide", "family": "silicate glasses and oxynitrides", "design": {"base": "Si", "second": "Al", "second_percent": 18, "third": "Li", "third_percent": 32, "fourth": null, "fourth_percent": 0, "nitrogen": 0}, "nominal_atomic_percent": {"Al": 7.41, "Li": 13.17, "O": 58.85, "Si": 20.58}, "method": "One cell of this glass, which learned potentials quenched from the melt and DFT then relaxed. One cell's values scatter about the glass's. Springs kept the hot anions from pairing. So fast a quench leaves more disorder than a real glass has, and the composition may really crystallise or unmix. VASP then calculated the cells in r²SCAN+rVV10 at one k-point, without spin. A cell counts as relaxed if no force is over 0.15 eV/Å. A learned potential proposes how the ions follow a strain or a field, and directions in which it slides are pinned. That can leave one cell's modulus a fifth too high. The moduli are Voigt's averages, an upper bound. Neighbours are counted within 1.32 times the cation's usual distance to its three nearest anions, and their means are over the cations. The mean bond length averages each kind of bond's median. The formation energy is from the elements' crystals and molecules, whose runs had their own cutoff and k-meshes, with no correction. The electrons' responses are plain r²SCAN's. The spectrum is of independent electrons on a finer mesh, with the empty bands raised by HSE06's shift. Tauc's line is fitted where α is 30,000 to 200,000 per cm, and no gap is given where it ends well below the cells' lowest transitions. The index is at 633 nm, from ε∞ in a finite field, with that spectrum's dispersion.", "check_against_measurements": {"summary": "Against measurements on dense films and bulk glasses of oxides and oxynitrides, this method's mean error, and its root-mean-square error in a change, were: density 1% low and 5% (45 cases); Young's modulus 18% low and 21% (29 cases); index 1% high and 3% (34 cases); dielectric constant κ 3% low and 37% (76 cases); Tauc gap 13% low and 23% (31 cases, and 1 with no value). Over amorphous materials of all sorts, they were 1% high and 2% for 50 bond lengths, and 1% high and 13% for 53 coordination numbers. No formation energy or thermal conductivity was compared.", "properties": {"density": {"bar": "met", "least_change_taken_as_resolved": "12%"}, "Young's modulus": {"bar": "missed, with an error in a change of 21% (23% among films), against a bar of 11% and 64% for predicting no change", "least_change_taken_as_resolved": "26%"}, "refractive index": {"bar": "missed, with an error in a change of 4.1% among films, against a bar of 3.5% and 19% for predicting no change", "least_change_taken_as_resolved": "7%"}, "dielectric constant κ": {"bar": "missed, with an error in a change of 37% (45% among films), against a bar of 15% and 90% for predicting no change", "least_change_taken_as_resolved": "57%"}, "Tauc gap": {"bar": "missed, with an error in a change of 23%, against a bar of 9% and 39% for predicting no change", "least_change_taken_as_resolved": "26%"}, "mean bond length": {"bar": "missed, with an error in a change of 2.7% among films, against a bar of 2% and 22% for predicting no change", "least_change_taken_as_resolved": "4%"}, "mean coordination number": {"bar": "missed, with an error in a change of 13% (15% among films), against a bar of 10% and 69% for predicting no change", "least_change_taken_as_resolved": "17%"}}}, "atoms_in_the_cell": {"Al": 7, "Li": 13, "O": 57, "Si": 20}, "density_g_per_cm3": 2.376, "youngs_modulus_gpa": 65.906, "mean_coordination": 3.975, "mean_bond_length_angstrom": 1.787, "formation_energy_ev_per_atom": -2.923, "static_dielectric_constant": 5.778, "refractive_index": 1.526, "tauc_gap_ev": 6.869, "bulk_modulus_gpa": 44.747, "shear_modulus_gpa": 26.267, "electronic_dielectric_constant": 2.301, "hse06_gap_between_levels_at_gamma_ev": 6.279, "failures": [], "structure_from_the_learned_potential": {"cubic_cell_side_angstrom": 10.723, "positions_angstrom": {"Al": [[10.113, 10.214, 10.438], [10.334, 3.444, 7.173], [7.607, 10.179, 1.454], [3.836, 8.139, 9.789], [7.959, 4.538, 9.235], [3.459, 4.156, 5.669], [2.375, 5.326, 9.661]], "Li": [[3.153, 8.398, 1.938], [10.539, 0.544, 5.831], [4.942, 0.439, 10.131], [5.087, 6.321, 5.074], [7.255, 1.501, 10.129], [10.042, 2.385, 9.571], [4.92, 6.273, 8.215], [1.98, 0.499, 1.309], [10.596, 9.87, 2.855], [9.154, 7.511, 0.057], [4.594, 2.7, 9.263], [3.127, 3.26, 0.918], [4.605, 9.362, 5.307]], "O": [[1.726, 2.238, 1.577], [9.077, 4.564, 4.24], [4.72, 4.885, 6.71], [7.085, 9.245, 2.787], [5.252, 0.914, 6.012], [6.541, 10.06, 10.698], [9.913, 2.487, 5.723], [2.773, 8.504, 4.661], [3.146, 5.776, 4.929], [9.026, 0.505, 9.403], [6.012, 6.83, 2.508], [7.201, 3.416, 10.355], [0.69, 10.303, 4.577], [10.209, 2.468, 3.061], [7.851, 2.211, 4.087], [0.7, 6.828, 4.889], [2.564, 5.206, 0.712], [0.469, 7.454, 7.374], [3.369, 0.272, 4.497], [4.801, 2.687, 0.359], [0.645, 2.422, 8.198], [4.395, 7.686, 0.677], [1.58, 9.737, 8.059], [2.955, 3.765, 9.092], [6.486, 3.507, 2.232], [9.321, 9.788, 1.18], [7.668, 0.535, 7.045], [3.19, 6.725, 9.05], [4.131, 2.989, 4.56], [2.611, 2.995, 6.629], [3.27, 9.789, 10.065], [9.154, 6.362, 6.172], [6.64, 2.98, 6.747], [6.746, 5.26, 8.176], [5.794, 1.347, 8.668], [8.107, 7.069, 3.908], [2.884, 1.254, 8.732], [7.489, 1.18, 1.623], [9.851, 9.854, 7.257], [2.057, 9.802, 2.443], [5.585, 5.278, 0.439], [0.504, 4.852, 6.646], [5.55, 1.209, 3.38], [6.961, 7.531, 0.042], [5.741, 8.04, 4.795], [10.398, 3.673, 0.655], [1.083, 4.506, 2.766], [0.66, 5.232, 9.435], [9.066, 3.585, 8.338], [10.373, 8.699, 9.562], [5.314, 8.354, 8.871], [6.868, 5.305, 5.463], [8.902, 5.652, 10.24], [0.169, 6.275, 1.068], [2.188, 6.912, 2.733], [7.786, 9.039, 8.62], [0.956, 0.27, 10.355]], "Si": [[8.312, 5.825, 4.901], [1.532, 5.74, 1.826], [2.232, 2.664, 8.132], [2.22, 6.976, 4.385], [2.144, 9.982, 4.039], [5.734, 6.805, 0.938], [5.995, 3.696, 0.686], [6.84, 2.03, 2.829], [10.373, 5.167, 10.659], [9.277, 2.946, 4.308], [6.297, 4.545, 6.797], [6.296, 1.44, 7.16], [6.619, 8.766, 9.707], [0.525, 3.145, 2.018], [0.047, 6.326, 6.297], [8.529, 10.383, 8.074], [6.724, 7.898, 3.557], [2.137, 10.646, 9.287], [0.205, 8.86, 8.045], [4.519, 1.439, 4.618]]}}, "structure_relaxed_by_dft": {"cubic_cell_side_angstrom": 10.7, "positions_angstrom": {"Al": [[10.097, 10.187, 10.423], [10.322, 3.436, 7.157], [7.588, 10.15, 1.451], [3.822, 8.125, 9.764], [7.936, 4.535, 9.21], [3.438, 4.152, 5.647], [2.37, 5.316, 9.632]], "Li": [[3.164, 8.405, 1.924], [10.488, 0.552, 5.829], [4.929, 0.47, 10.153], [5.06, 6.3, 5.056], [7.247, 1.484, 10.118], [10.016, 2.368, 9.552], [4.904, 6.295, 8.172], [1.992, 0.502, 1.306], [10.556, 9.832, 2.842], [9.147, 7.499, 0.115], [4.593, 2.69, 9.23], [3.135, 3.262, 0.904], [4.594, 9.371, 5.325]], "O": [[1.734, 2.243, 1.572], [9.058, 4.554, 4.215], [4.697, 4.887, 6.685], [7.051, 9.228, 2.779], [5.243, 0.903, 5.987], [6.531, 10.034, 10.672], [9.893, 2.484, 5.715], [2.756, 8.498, 4.668], [3.121, 5.77, 4.916], [9.007, 0.497, 9.385], [5.992, 6.807, 2.515], [7.188, 3.406, 10.324], [0.67, 10.291, 4.579], [10.187, 2.454, 3.052], [7.831, 2.192, 4.088], [0.677, 6.819, 4.862], [2.556, 5.2, 0.705], [0.489, 7.431, 7.353], [3.349, 0.283, 4.488], [4.804, 2.639, 0.363], [0.648, 2.409, 8.181], [4.384, 7.665, 0.669], [1.604, 9.708, 8.044], [2.955, 3.756, 9.076], [6.483, 3.502, 2.233], [9.299, 9.745, 1.182], [7.667, 0.533, 7.012], [3.169, 6.718, 9.017], [4.127, 2.997, 4.535], [2.623, 2.968, 6.608], [3.271, 9.773, 10.074], [9.131, 6.332, 6.173], [6.616, 2.974, 6.728], [6.72, 5.257, 8.16], [5.789, 1.326, 8.646], [8.093, 7.061, 3.902], [2.896, 1.253, 8.724], [7.485, 1.175, 1.613], [9.846, 9.827, 7.241], [2.038, 9.782, 2.442], [5.554, 5.25, 0.446], [0.526, 4.832, 6.618], [5.531, 1.199, 3.358], [6.943, 7.503, 0.048], [5.722, 8.026, 4.805], [10.368, 3.669, 0.658], [1.076, 4.508, 2.766], [0.656, 5.222, 9.406], [9.051, 3.592, 8.311], [10.37, 8.676, 9.55], [5.299, 8.329, 8.842], [6.852, 5.286, 5.444], [8.87, 5.647, 10.218], [0.164, 6.276, 1.062], [2.188, 6.912, 2.722], [7.773, 9.009, 8.594], [0.956, 0.276, 10.333]], "Si": [[8.295, 5.812, 4.888], [1.528, 5.739, 1.82], [2.236, 2.652, 8.113], [2.202, 6.976, 4.373], [2.124, 9.97, 4.042], [5.716, 6.777, 0.943], [5.986, 3.675, 0.685], [6.828, 2.02, 2.821], [10.343, 5.161, 10.629], [9.256, 2.935, 4.299], [6.273, 4.539, 6.78], [6.288, 1.428, 7.136], [6.607, 8.736, 9.682], [0.524, 3.143, 2.016], [0.05, 6.308, 6.279], [8.516, 10.353, 8.051], [6.701, 7.882, 3.56], [2.146, 10.624, 9.276], [0.224, 8.834, 8.03], [4.505, 1.443, 4.598]]}}, "run_times": ["melt and quench on the learned potential PET-MAD-S 1.6 (with VASP's single points, to correct its pressure), 6 runs (97 to 104 atoms): 5,881 to 8,848 s each on 4 vCPUs (AMD EPYC).", "r²SCAN+rVV10 relaxation in VASP, 6 runs (97 to 104 atoms): 221 to 488 s each on 16 vCPUs (AMD EPYC, Intel Xeon).", "r²SCAN response to a field in VASP, 4 runs (97 to 104 atoms): 452 to 1,067 s each on 16 vCPUs (AMD EPYC, Intel Xeon).", "r²SCAN+rVV10 force constants in VASP, 4 runs (97 to 104 atoms): 366 to 718 s each on 16 vCPUs (AMD EPYC, Intel Xeon).", "r²SCAN+rVV10 elastic constants in VASP, 6 runs (97 to 104 atoms): 483 to 1,088 s each on 16 vCPUs (AMD EPYC, Intel Xeon).", "HSE06 levels in VASP, 4 runs (97 to 104 atoms): 100 to 178 s each on 16 vCPUs (AMD EPYC).", "r²SCAN optical spectrum in VASP, 4 runs (97 to 104 atoms): 344 to 556 s each on 16 vCPUs (AMD EPYC).", "r²SCAN response to a field in VASP (again, by damped steps, as the Born charges had missed their sum rule) (100 atoms): 1,380 s on 16 vCPUs (AMD EPYC)."]}